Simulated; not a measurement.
{"material": "amorphous Be₀.₉Er₀.₁O₁.₀₅ on Ge", "family": "amorphous insulators on silicon, germanium and other cubic channels", "design": {"channel": "Ge", "host": "Be", "guest": "Er", "share": 0.1, "nitrogen": 0}, "what": "one periodic stack of amorphous Be₀.₉Er₀.₁O₁.₀₅ and Ge(001), with two interfaces", "formula": "Be77Er8Ge88O105", "method": "A stack is periodic, with two abrupt interfaces on Ge(001), and has no native oxide, interlayer, hydrogen or fixed charge. The insulator has just enough extra anions to take the electrons of the faces' cut bonds. The insulator was melted and quenched between the faces by the learned potential PET-MAD, with every mass set to 25 u, under restraints that keep the channel whole, its back bonds free of anions, the anions apart and the film unpolarised. Then r²SCAN relaxed it for up to about eight steps at one k-point, with the channel's inner planes held, and lined up the two sides by the potentials at their atoms. The insulator's edges are medians over 6 cells of the glass alone, which PET-MAD quenched and r²SCAN relaxed. They are from PBE0 with 1/ε∞ of exact exchange, in one snapshot of PET-MAD's zero-point and 300 K vibrations. The channel's edges are HSE06's at r²SCAN's lattice, with the valence edge raised as spin–orbit coupling raises r²SCAN's. The code is our DFT code, but for the channel's lattice and spin–orbit shift and the glass's ε∞, which are VASP's.", "check_against_measurements": {"summary": "This method failed its check, against internal photoemission from one group on 12 channels and photoemission from seven groups on silicon. Between channels, a change in the insulator's conduction edge over the channel's valence edge was 0.68 eV off (root mean square), where 0.5 was allowed and predicting no change gives 0.70. A change of insulator was 0.69 eV off for electrons, against 0.64, and 0.87 for holes, against 0.92. Without silica, both were about twice as far off as predicting no change. Against internal photoemission, the conduction edges of insulators other than silica lay 0.5 eV too low on silicon, on average, and 0.5 eV too high on germanium. Barriers for holes were 0.7 eV too high on average, and Al₂O₃'s and HfO₂'s on silicon 0.9 to 2.3 eV too high. Nine of the alloy channels weren't compared, SiGe among them. The channel's gap, which the barrier for electrons subtracts, is unchecked, as are the density, the permittivity and the bonds.", "properties": {}}, "known_limit": "Where our DFT code holds a lanthanide's 4f shell in the core, it uses pslibrary's PAW files with an added f projector. That projector was set by agreement with VASP, so a repeat in VASP isn't wholly independent.", "caveats": ["The potential feels no long-range field, and it sets where the ions near the interface end up, and so the interface's dipole. Melting eight pairs again in r²SCAN moved their mean barriers by up to 0.7 eV, and the standard errors leave that out.", "A stack has a gap if r²SCAN gives it over 0.3 eV at its one k-point. The others are averaged in, and the mean is unsound if they are the majority.", "The learned potential treated Er as Y. DFT has Er with its 4f shell in the core, so the edges leave out any 4f levels.", "By our own rule, a cell is partly crystallised if its cations' strongest Bragg peak is over half a perfect crystal's. Glassy ones have 0.15 to 0.4 of it, and some lie between.", "The hybrid's gaps of these glasses can miss those of real films by about 2 eV either way. Silica's is 9.9 eV against a measured 8.9 (Afanas'ev and Stesmans, 2000)."], "this_stack": {"electron_barrier_ev": 3.802, "hole_barrier_ev": 3.282, "r2scan_gap_at_one_k_point_ev": 0.87}, "mean_of_all_stacks": {"electron_barrier_ev": 3.833, "hole_barrier_ev": 3.253, "percent_with_a_gap": 90.0}, "partly_crystallised": false, "strongest_bragg_peak_of_the_cations": 0.124, "mean_atom_of_the_channel_faces": {"bonds_to_insulator_anions": 2.062, "bonds_to_insulator_cations": 0.062, "bonds_along_the_face": 0.0, "share_with_under_four_bonds": 0.0}, "largest_force_left_ev_angstrom": 0.098, "quench_ps": 15.3, "structure_from_learned_potential": {"lattice_angstrom": [[11.361, 0.0, 0.0], [0.0, 11.361, 0.0], [0.0, 0.0, 30.39]], "sites_fractional": [["Ge", 0.049, 0.061, 0.4714], ["Ge", 0.2583, 0.264, 0.4591], ["Ge", 0.0143, 0.5463, 0.4688], ["Ge", 0.2439, 0.734, 0.4702], ["Ge", 0.5327, 0.0317, 0.4634], ["Ge", 0.7537, 0.2378, 0.4663], ["Ge", 0.4601, 0.4854, 0.4693], ["Ge", 0.7648, 0.7649, 0.4715], ["Ge", 0.1168, 0.3903, 0.4222], ["Ge", 0.3862, 0.1347, 0.4174], ["Ge", 0.1346, 0.8899, 0.4283], ["Ge", 0.3669, 0.6249, 0.4181], ["Ge", 0.6277, 0.3846, 0.4271], ["Ge", 0.8872, 0.1257, 0.4195], ["Ge", 0.6289, 0.874, 0.4221], ["Ge", 0.8789, 0.6435, 0.4192], ["Ge", 0.0021, 0.2571, 0.374], ["Ge", 0.2563, 0.0023, 0.3756], ["Ge", 0.0094, 0.7657, 0.3756], ["Ge", 0.2462, 0.4996, 0.3727], ["Ge", 0.5112, 0.2617, 0.3741], ["Ge", 0.7549, 0.9986, 0.3748], ["Ge", 0.5009, 0.7512, 0.3754], ["Ge", 0.7532, 0.5052, 0.3769], ["Ge", 0.125, 0.125, 0.3271], ["Ge", 0.375, 0.375, 0.3271], ["Ge", 0.125, 0.625, 0.3271], ["Ge", 0.375, 0.875, 0.3271], ["Ge", 0.625, 0.125, 0.3271], ["Ge", 0.875, 0.375, 0.3271], ["Ge", 0.625, 0.625, 0.3271], ["Ge", 0.875, 0.875, 0.3271], ["Ge", 0.0, 0.0, 0.2804], ["Ge", 0.25, 0.25, 0.2804], ["Ge", 0.0, 0.5, 0.2804], ["Ge", 0.25, 0.75, 0.2804], ["Ge", 0.5, 0.0, 0.2804], ["Ge", 0.75, 0.25, 0.2804], ["Ge", 0.5, 0.5, 0.2804], ["Ge", 0.75, 0.75, 0.2804], ["Ge", 0.125, 0.375, 0.2336], ["Ge", 0.375, 0.125, 0.2336], ["Ge", 0.125, 0.875, 0.2336], ["Ge", 0.375, 0.625, 0.2336], ["Ge", 0.625, 0.375, 0.2336], ["Ge", 0.875, 0.125, 0.2336], ["Ge", 0.625, 0.875, 0.2336], ["Ge", 0.875, 0.625, 0.2336], ["Ge", 0.0, 0.25, 0.1869], ["Ge", 0.25, 0.0, 0.1869], ["Ge", 0.0, 0.75, 0.1869], ["Ge", 0.25, 0.5, 0.1869], ["Ge", 0.5, 0.25, 0.1869], ["Ge", 0.75, 0.0, 0.1869], ["Ge", 0.5, 0.75, 0.1869], ["Ge", 0.75, 0.5, 0.1869], ["Ge", 0.125, 0.125, 0.1402], ["Ge", 0.375, 0.375, 0.1402], ["Ge", 0.125, 0.625, 0.1402], ["Ge", 0.375, 0.875, 0.1402], ["Ge", 0.625, 0.125, 0.1402], ["Ge", 0.875, 0.375, 0.1402], ["Ge", 0.625, 0.625, 0.1402], ["Ge", 0.875, 0.875, 0.1402], ["Ge", 0.0047, 0.9997, 0.0923], ["Ge", 0.2556, 0.2482, 0.0937], ["Ge", 0.0035, 0.4978, 0.0899], ["Ge", 0.2533, 0.7486, 0.0904], ["Ge", 0.5032, 0.9974, 0.0919], ["Ge", 0.755, 0.2499, 0.0922], ["Ge", 0.4995, 0.5019, 0.0921], ["Ge", 0.7585, 0.742, 0.0967], ["Ge", 0.1445, 0.3768, 0.0448], ["Ge", 0.3871, 0.1356, 0.0459], ["Ge", 0.1272, 0.8736, 0.0436], ["Ge", 0.3781, 0.6251, 0.0411], ["Ge", 0.6313, 0.3797, 0.0478], ["Ge", 0.8986, 0.1417, 0.0452], ["Ge", 0.6374, 0.8629, 0.0519], ["Ge", 0.8854, 0.6388, 0.0449], ["Ge", 0.0552, 0.2354, 0.9927], ["Ge", 0.2475, 0.0177, 0.0037], ["Ge", 0.9976, 0.767, 0.9901], ["Ge", 0.2382, 0.5166, 0.9922], ["Ge", 0.4889, 0.2874, 0.9986], ["Ge", 0.7837, 0.9836, 0.0146], ["Ge", 0.5412, 0.7217, 0.9997], ["Ge", 0.7531, 0.5128, 0.0029], ["Be", 0.8291, 0.3374, 0.8307], ["Be", 0.2477, 0.5371, 0.5824], ["Be", 0.9298, 0.7061, 0.7197], ["Be", 0.5336, 0.957, 0.8737], ["Be", 0.6931, 0.074, 0.6824], ["Be", 0.4048, 0.2371, 0.8668], ["O", 0.3174, 0.9328, 0.7211], ["Be", 0.8025, 0.4605, 0.9078], ["O", 0.1422, 0.3169, 0.6289], ["Be", 0.8913, 0.203, 0.7621], ["O", 0.4172, 0.469, 0.8816], ["Be", 0.2874, 0.0187, 0.6075], ["Be", 0.6246, 0.0983, 0.9386], ["Be", 0.7603, 0.7081, 0.6504], ["O", 0.8716, 0.7871, 0.8534], ["Be", 0.5022, 0.1298, 0.7354], ["Be", 0.4994, 0.0568, 0.6503], ["O", 0.3194, 0.9572, 0.9568], ["Er", 0.2036, 0.5287, 0.744], ["O", 0.748, 0.5658, 0.6625], ["Be", 0.5433, 0.4643, 0.7474], ["O", 0.9553, 0.2406, 0.8061], ["Be", 0.6679, 0.2518, 0.6327], ["O", 0.9624, 0.1722, 0.6532], ["Be", 0.2171, 0.6237, 0.8495], ["Be", 0.3572, 0.6912, 0.8105], ["O", 0.6558, 0.7755, 0.6725], ["O", 0.9087, 0.5186, 0.5107], ["O", 0.3225, 0.6992, 0.8697], ["O", 0.5766, 0.2264, 0.957], ["O", 0.864, 0.5713, 0.7321], ["O", 0.8467, 0.4647, 0.9611], ["Be", 0.6679, 0.8835, 0.6423], ["O", 0.7223, 0.6878, 0.5222], ["O", 0.1515, 0.1168, 0.9719], ["O", 0.6082, 0.8349, 0.8638], ["O", 0.8886, 0.3745, 0.8789], ["Be", 0.6594, 0.7559, 0.5654], ["Er", 0.6082, 0.0928, 0.5653], ["Er", 0.1133, 0.6751, 0.6515], ["O", 0.4946, 0.7782, 0.7323], ["Er", 0.9506, 0.9872, 0.689], ["Be", 0.6252, 0.293, 0.913], ["Be", 0.3832, 0.6597, 0.6383], ["O", 0.5352, 0.2767, 0.8682], ["O", 0.7931, 0.4577, 0.8067], ["Be", 0.4053, 0.882, 0.5355], ["Be", 0.4945, 0.3133, 0.6171], ["O", 0.5045, 0.5885, 0.6622], ["Be", 0.2977, 0.0773, 0.6967], ["O", 0.4134, 0.4456, 0.7268], ["O", 0.9509, 0.9903, 0.8216], ["Be", 0.5271, 0.7407, 0.683], ["Be", 0.2263, 0.1705, 0.8123], ["O", 0.983, 0.0417, 0.5232], ["O", 0.0889, 0.6348, 0.8658], ["Be", 0.6142, 0.7717, 0.9122], ["O", 0.7084, 0.6667, 0.8223], ["O", 0.7326, 0.2334, 0.5871], ["Be", 0.9553, 0.2784, 0.9032], ["Be", 0.4013, 0.5175, 0.6832], ["Be", 0.8735, 0.2378, 0.6839], ["O", 0.1632, 0.1634, 0.4883], ["Be", 0.7821, 0.5626, 0.5291], ["Be", 0.8469, 0.7224, 0.9022], ["Be", 0.8688, 0.3936, 0.5381], ["O", 0.4897, 0.6716, 0.8107], ["Be", 0.4107, 0.4032, 0.5448], ["Be", 0.4442, 0.9001, 0.7426], ["Er", 0.2535, 0.0706, 0.8974], ["O", 0.5211, 0.769, 0.5659], ["Be", 0.9928, 0.1274, 0.8378], ["Be", 0.052, 0.8149, 0.7533], ["O", 0.2939, 0.4107, 0.5721], ["O", 0.8669, 0.076, 0.745], ["O", 0.2271, 0.4776, 0.9352], ["Be", 0.3595, 0.3264, 0.7007], ["O", 0.3829, 0.3505, 0.6482], ["O", 0.2639, 0.5868, 0.8048], ["Be", 0.1014, 0.9472, 0.6186], ["O", 0.038, 0.4501, 0.7745], ["O", 0.1229, 0.9135, 0.7732], ["O", 0.5649, 0.0565, 0.6965], ["O", 0.5557, 0.6422, 0.8947], ["Be", 0.313, 0.8886, 0.6684], ["Be", 0.8319, 0.9201, 0.6057], ["Er", 0.9059, 0.599, 0.8216], ["O", 0.2837, 0.5945, 0.6759], ["O", 0.1759, 0.253, 0.7785], ["O", 0.5395, 0.1791, 0.6263], ["O", 0.7911, 0.0016, 0.5638], ["Er", 0.0271, 0.5257, 0.9278], ["Be", 0.0585, 0.3185, 0.7873], ["O", 0.9964, 0.7484, 0.9301], ["O", 0.5906, 0.2316, 0.7516], ["O", 0.1338, 0.6329, 0.4914], ["O", 0.353, 0.9288, 0.5788], ["O", 0.7395, 0.4526, 0.5506], ["O", 0.3362, 0.6376, 0.5897], ["O", 0.6438, 0.1318, 0.4878], ["O", 0.6182, 0.3856, 0.6277], ["O", 0.1041, 0.6106, 0.9875], ["Be", 0.6198, 0.9897, 0.7978], ["Be", 0.5158, 0.4101, 0.8525], ["O", 0.709, 0.0112, 0.9653], ["Be", 0.081, 0.7654, 0.8862], ["O", 0.1191, 0.5383, 0.5995], ["Be", 0.4618, 0.8597, 0.6053], ["Be", 0.7871, 0.9062, 0.9385], ["O", 0.4918, 0.0043, 0.7727], ["Be", 0.6061, 0.5447, 0.9248], ["O", 0.8499, 0.2731, 0.509], ["Be", 0.6518, 0.3693, 0.5751], ["Be", 0.662, 0.2882, 0.7143], ["O", 0.5226, 0.0171, 0.9207], ["O", 0.6249, 0.5883, 0.7514], ["O", 0.7335, 0.2127, 0.6783], ["Be", 0.1146, 0.1677, 0.6475], ["Be", 0.4506, 0.9277, 0.9456], ["Be", 0.2125, 0.2286, 0.7292], ["O", 0.6635, 0.4296, 0.9099], ["O", 0.77, 0.9815, 0.6564], ["Be", 0.871, 0.9629, 0.5254], ["O", 0.4869, 0.9821, 0.5151], ["O", 0.0272, 0.315, 0.9442], ["Be", 0.2506, 0.8855, 0.7627], ["O", 0.5144, 0.326, 0.5623], ["O", 0.5679, 0.4277, 0.8033], ["O", 0.563, 0.954, 0.6178], ["O", 0.1637, 0.1277, 0.695], ["O", 0.7089, 0.1723, 0.9018], ["Er", 0.9169, 0.1696, 0.5776], ["O", 0.9678, 0.9324, 0.617], ["O", 0.1758, 0.8627, 0.6492], ["O", 0.8869, 0.8935, 0.9836], ["O", 0.3558, 0.1572, 0.829], ["Be", 0.5442, 0.6912, 0.7649], ["Be", 0.2967, 0.8409, 0.8497], ["Be", 0.8884, 0.9203, 0.8583], ["Be", 0.6773, 0.5361, 0.7999], ["O", 0.8584, 0.8769, 0.4882], ["O", 0.4, 0.3922, 0.9724], ["O", 0.3165, 0.2552, 0.9037], ["O", 0.3851, 0.9498, 0.8599], ["O", 0.1502, 0.8719, 0.8647], ["Be", 0.0935, 0.9568, 0.823], ["O", 0.6251, 0.5932, 0.9754], ["Be", 0.6233, 0.4943, 0.6593], ["O", 0.5783, 0.0585, 0.8398], ["Be", 0.644, 0.1774, 0.8544], ["Be", 0.4387, 0.045, 0.8214], ["O", 0.1566, 0.0715, 0.6091], ["O", 0.356, 0.0305, 0.6519], ["Be", 0.8285, 0.105, 0.897], ["Be", 0.3391, 0.3904, 0.9215], ["O", 0.4556, 0.5397, 0.524], ["O", 0.8307, 0.9727, 0.8975], ["O", 0.9148, 0.7004, 0.6667], ["O", 0.4136, 0.7948, 0.6505], ["Be", 0.2761, 0.3513, 0.6171], ["Be", 0.724, 0.5451, 0.7183], ["Be", 0.8873, 0.5625, 0.6769], ["Be", 0.1124, 0.3837, 0.6731], ["O", 0.9201, 0.8403, 0.7431], ["Be", 0.0685, 0.4103, 0.5956], ["O", 0.9512, 0.1547, 0.8866], ["O", 0.7505, 0.7973, 0.6024], ["O", 0.7439, 0.7764, 0.9299], ["Be", 0.5844, 0.6997, 0.8455], ["Be", 0.4227, 0.6065, 0.8816], ["O", 0.647, 0.4209, 0.7107], ["O", 0.5118, 0.8052, 0.9516], ["O", 0.8973, 0.3069, 0.7269], ["O", 0.1373, 0.0925, 0.8378], ["Be", 0.9474, 0.4429, 0.7338], ["Be", 0.86, 0.96, 0.7774], ["Be", 0.4207, 0.6704, 0.5495], ["O", 0.3481, 0.7678, 0.5119], ["O", 0.3639, 0.3607, 0.4881], ["Be", 0.7341, 0.8073, 0.8308], ["O", 0.7344, 0.9165, 0.7961], ["O", 0.8566, 0.5868, 0.8924], ["O", 0.3132, 0.8166, 0.7975], ["O", 0.7256, 0.2457, 0.8212], ["O", 0.2099, 0.3571, 0.7068], ["Be", 0.6282, 0.3015, 0.7932], ["O", 0.9649, 0.3556, 0.573], ["O", 0.0119, 0.4764, 0.6823], ["O", 0.365, 0.1882, 0.7209], ["O", 0.0778, 0.6945, 0.7305]]}, "structure_after_r2scan": {"lattice_angstrom": [[11.361, 0.0, 0.0], [0.0, 11.361, 0.0], [0.0, 0.0, 30.39]], "sites_fractional": [["Ge", 0.0409, 0.0559, 0.4707], ["Ge", 0.2494, 0.2561, 0.4578], ["Ge", 0.002, 0.5374, 0.469], ["Ge", 0.2315, 0.7242, 0.4694], ["Ge", 0.5216, 0.0237, 0.4636], ["Ge", 0.7416, 0.2268, 0.4674], ["Ge", 0.4492, 0.4776, 0.4691], ["Ge", 0.7589, 0.7576, 0.4699], ["Ge", 0.1097, 0.3851, 0.4225], ["Ge", 0.3807, 0.1301, 0.4168], ["Ge", 0.1283, 0.8853, 0.4288], ["Ge", 0.36, 0.6192, 0.4182], ["Ge", 0.621, 0.3785, 0.4288], ["Ge", 0.88, 0.124, 0.4195], ["Ge", 0.6225, 0.8703, 0.4225], ["Ge", 0.873, 0.6368, 0.4184], ["Ge", 0.9975, 0.2531, 0.3733], ["Ge", 0.2516, 0.9972, 0.375], ["Ge", 0.0053, 0.7617, 0.3754], ["Ge", 0.2408, 0.4944, 0.3722], ["Ge", 0.5075, 0.2581, 0.3739], ["Ge", 0.7514, 0.9947, 0.3746], ["Ge", 0.4964, 0.7468, 0.3749], ["Ge", 0.7479, 0.4991, 0.3764], ["Ge", 0.125, 0.125, 0.3271], ["Ge", 0.375, 0.375, 0.3271], ["Ge", 0.125, 0.625, 0.3271], ["Ge", 0.375, 0.875, 0.3271], ["Ge", 0.625, 0.125, 0.3271], ["Ge", 0.875, 0.375, 0.3271], ["Ge", 0.625, 0.625, 0.3271], ["Ge", 0.875, 0.875, 0.3271], ["Ge", 0.0, 0.0, 0.2804], ["Ge", 0.25, 0.25, 0.2804], ["Ge", 0.0, 0.5, 0.2804], ["Ge", 0.25, 0.75, 0.2804], ["Ge", 0.5, 0.0, 0.2804], ["Ge", 0.75, 0.25, 0.2804], ["Ge", 0.5, 0.5, 0.2804], ["Ge", 0.75, 0.75, 0.2804], ["Ge", 0.125, 0.375, 0.2336], ["Ge", 0.375, 0.125, 0.2336], ["Ge", 0.125, 0.875, 0.2336], ["Ge", 0.375, 0.625, 0.2336], ["Ge", 0.625, 0.375, 0.2336], ["Ge", 0.875, 0.125, 0.2336], ["Ge", 0.625, 0.875, 0.2336], ["Ge", 0.875, 0.625, 0.2336], ["Ge", 0.0, 0.25, 0.1869], ["Ge", 0.25, 0.0, 0.1869], ["Ge", 0.0, 0.75, 0.1869], ["Ge", 0.25, 0.5, 0.1869], ["Ge", 0.5, 0.25, 0.1869], ["Ge", 0.75, 0.0, 0.1869], ["Ge", 0.5, 0.75, 0.1869], ["Ge", 0.75, 0.5, 0.1869], ["Ge", 0.125, 0.125, 0.1402], ["Ge", 0.375, 0.375, 0.1402], ["Ge", 0.125, 0.625, 0.1402], ["Ge", 0.375, 0.875, 0.1402], ["Ge", 0.625, 0.125, 0.1402], ["Ge", 0.875, 0.375, 0.1402], ["Ge", 0.625, 0.625, 0.1402], ["Ge", 0.875, 0.875, 0.1402], ["Ge", 0.0021, 0.9997, 0.0924], ["Ge", 0.2537, 0.2473, 0.094], ["Ge", 0.0011, 0.4969, 0.0905], ["Ge", 0.2512, 0.7483, 0.0905], ["Ge", 0.5002, 0.9977, 0.0923], ["Ge", 0.7527, 0.2495, 0.0923], ["Ge", 0.4971, 0.5012, 0.0923], ["Ge", 0.7562, 0.743, 0.0968], ["Ge", 0.135, 0.3694, 0.0452], ["Ge", 0.3791, 0.1304, 0.0451], ["Ge", 0.1195, 0.8688, 0.0434], ["Ge", 0.3692, 0.6186, 0.0408], ["Ge", 0.6227, 0.3736, 0.0473], ["Ge", 0.8894, 0.1349, 0.0441], ["Ge", 0.6292, 0.8591, 0.0516], ["Ge", 0.8782, 0.6324, 0.0452], ["Ge", 0.0439, 0.2294, 0.9926], ["Ge", 0.2363, 0.0135, 0.0037], ["Ge", 0.987, 0.7592, 0.9914], ["Ge", 0.2266, 0.506, 0.9928], ["Ge", 0.4783, 0.2807, 0.9983], ["Ge", 0.7756, 0.9755, 0.0145], ["Ge", 0.5307, 0.7159, 0.0004], ["Ge", 0.7429, 0.5086, 0.0039], ["Be", 0.8095, 0.3223, 0.8312], ["Be", 0.2274, 0.5244, 0.5832], ["Be", 0.9097, 0.6861, 0.7191], ["Be", 0.518, 0.9442, 0.874], ["Be", 0.6717, 0.0595, 0.6827], ["Be", 0.388, 0.2232, 0.8684], ["O", 0.2946, 0.9123, 0.7217], ["Be", 0.7885, 0.4482, 0.9094], ["O", 0.1207, 0.301, 0.6279], ["Be", 0.876, 0.1856, 0.7618], ["O", 0.3953, 0.4535, 0.8785], ["Be", 0.27, 0.9994, 0.6084], ["Be", 0.6118, 0.0864, 0.9389], ["Be", 0.7402, 0.6874, 0.6505], ["O", 0.8497, 0.7715, 0.8526], ["Be", 0.4806, 0.1099, 0.7348], ["Be", 0.4819, 0.0395, 0.6486], ["O", 0.3035, 0.9508, 0.9561], ["Er", 0.1794, 0.5106, 0.7424], ["O", 0.7265, 0.5464, 0.6622], ["Be", 0.5232, 0.443, 0.7462], ["O", 0.9374, 0.2243, 0.8063], ["Be", 0.6548, 0.2307, 0.6295], ["O", 0.9433, 0.1481, 0.6532], ["Be", 0.1954, 0.6127, 0.8469], ["Be", 0.3384, 0.679, 0.8093], ["O", 0.6393, 0.7596, 0.6732], ["O", 0.8938, 0.5044, 0.5101], ["O", 0.3038, 0.6859, 0.8671], ["O", 0.5644, 0.2144, 0.9576], ["O", 0.8433, 0.5509, 0.7316], ["O", 0.8376, 0.4603, 0.9623], ["Be", 0.6548, 0.8671, 0.6425], ["O", 0.7112, 0.6777, 0.5199], ["O", 0.1385, 0.1103, 0.9719], ["O", 0.5878, 0.819, 0.8634], ["O", 0.8698, 0.3615, 0.8795], ["Be", 0.6454, 0.7354, 0.5647], ["Er", 0.6066, 0.0638, 0.5656], ["Er", 0.0939, 0.659, 0.6527], ["O", 0.4768, 0.7617, 0.7351], ["Er", 0.9183, 0.9641, 0.6873], ["Be", 0.6104, 0.2816, 0.9136], ["Be", 0.3731, 0.6417, 0.6374], ["O", 0.5183, 0.2638, 0.8692], ["O", 0.7741, 0.4425, 0.8076], ["Be", 0.3817, 0.8776, 0.5336], ["Be", 0.4752, 0.2902, 0.6147], ["O", 0.4818, 0.5596, 0.6587], ["Be", 0.2794, 0.0584, 0.697], ["O", 0.3933, 0.4264, 0.7259], ["O", 0.9327, 0.9755, 0.8219], ["Be", 0.5101, 0.7458, 0.6858], ["Be", 0.2085, 0.1554, 0.8123], ["O", 0.9742, 0.035, 0.5224], ["O", 0.0699, 0.6202, 0.8659], ["Be", 0.5936, 0.7586, 0.9122], ["O", 0.6885, 0.6496, 0.8222], ["O", 0.7283, 0.193, 0.5891], ["Be", 0.9396, 0.2677, 0.9035], ["Be", 0.3808, 0.5086, 0.6858], ["Be", 0.8549, 0.2174, 0.6837], ["O", 0.1562, 0.1562, 0.4878], ["Be", 0.7676, 0.5515, 0.5265], ["Be", 0.8195, 0.7078, 0.8996], ["Be", 0.8491, 0.3805, 0.5394], ["O", 0.4698, 0.6488, 0.8116], ["Be", 0.3867, 0.3959, 0.5437], ["Be", 0.4096, 0.8717, 0.7529], ["Er", 0.2359, 0.0586, 0.8969], ["O", 0.5093, 0.7463, 0.5674], ["Be", 0.9756, 0.1128, 0.8381], ["Be", 0.029, 0.7952, 0.7531], ["O", 0.27, 0.3984, 0.571], ["O", 0.8508, 0.0591, 0.7449], ["O", 0.2124, 0.4671, 0.9359], ["Be", 0.3397, 0.3062, 0.6981], ["O", 0.3617, 0.3163, 0.6452], ["O", 0.2387, 0.5836, 0.801], ["Be", 0.0861, 0.9217, 0.62], ["O", 0.0184, 0.4343, 0.7747], ["O", 0.1015, 0.8868, 0.7761], ["O", 0.5436, 0.043, 0.6952], ["O", 0.5358, 0.6264, 0.8955], ["Be", 0.2978, 0.8689, 0.6692], ["Be", 0.8268, 0.882, 0.5992], ["Er", 0.8852, 0.5817, 0.823], ["O", 0.2626, 0.5806, 0.6779], ["O", 0.1576, 0.2375, 0.7786], ["O", 0.5249, 0.1574, 0.6213], ["O", 0.7853, 0.971, 0.5616], ["Er", 0.0143, 0.5195, 0.9292], ["Be", 0.0396, 0.3024, 0.787], ["O", 0.9922, 0.7353, 0.9321], ["O", 0.5724, 0.2104, 0.7516], ["O", 0.1207, 0.6249, 0.4915], ["O", 0.3387, 0.9133, 0.5788], ["O", 0.7177, 0.4445, 0.5494], ["O", 0.3183, 0.6237, 0.5899], ["O", 0.6349, 0.118, 0.4892], ["O", 0.6043, 0.3642, 0.6256], ["O", 0.0915, 0.5972, 0.9893], ["Be", 0.5996, 0.976, 0.7971], ["Be", 0.4917, 0.3922, 0.8495], ["O", 0.6985, 0.0011, 0.9655], ["Be", 0.0686, 0.7509, 0.8873], ["O", 0.0987, 0.5265, 0.6005], ["Be", 0.4491, 0.8405, 0.6045], ["Be", 0.7712, 0.8935, 0.9385], ["O", 0.4702, 0.9877, 0.7739], ["Be", 0.5897, 0.5325, 0.9267], ["O", 0.8344, 0.2603, 0.5111], ["Be", 0.6147, 0.3815, 0.5735], ["Be", 0.6403, 0.2675, 0.7132], ["O", 0.5112, 0.0035, 0.9212], ["O", 0.6062, 0.5681, 0.7511], ["O", 0.7146, 0.1959, 0.6778], ["Be", 0.0939, 0.142, 0.6489], ["Be", 0.4337, 0.9172, 0.9451], ["Be", 0.1946, 0.2108, 0.729], ["O", 0.6499, 0.4174, 0.9138], ["O", 0.7485, 0.9646, 0.6593], ["Be", 0.8688, 0.9483, 0.523], ["O", 0.4721, 0.9713, 0.5147], ["O", 0.0126, 0.3083, 0.9442], ["Be", 0.2262, 0.8674, 0.7622], ["O", 0.4919, 0.3242, 0.5616], ["O", 0.5482, 0.4069, 0.8019], ["O", 0.5501, 0.9338, 0.6172], ["O", 0.146, 0.1093, 0.6957], ["O", 0.6937, 0.159, 0.9017], ["Er", 0.9056, 0.1563, 0.5778], ["O", 0.9534, 0.8975, 0.6182], ["O", 0.1644, 0.8385, 0.6489], ["O", 0.8739, 0.8804, 0.9833], ["O", 0.3375, 0.144, 0.8307], ["Be", 0.5264, 0.6696, 0.7656], ["Be", 0.2822, 0.8298, 0.8499], ["Be", 0.868, 0.9049, 0.8575], ["Be", 0.6588, 0.5174, 0.7991], ["O", 0.863, 0.8609, 0.4861], ["O", 0.3907, 0.3855, 0.9713], ["O", 0.2998, 0.2408, 0.9054], ["O", 0.3676, 0.9379, 0.862], ["O", 0.1365, 0.8567, 0.8649], ["Be", 0.0749, 0.9396, 0.824], ["O", 0.6121, 0.586, 0.9767], ["Be", 0.6009, 0.4725, 0.6582], ["O", 0.5608, 0.045, 0.84], ["Be", 0.6272, 0.1632, 0.8548], ["Be", 0.4212, 0.0327, 0.822], ["O", 0.137, 0.0478, 0.6104], ["O", 0.3391, 0.0113, 0.6523], ["Be", 0.8135, 0.0916, 0.8974], ["Be", 0.3224, 0.3788, 0.921], ["O", 0.4371, 0.531, 0.5237], ["O", 0.815, 0.9587, 0.8974], ["O", 0.8954, 0.6795, 0.6665], ["O", 0.4018, 0.7778, 0.6513], ["Be", 0.2552, 0.3301, 0.6148], ["Be", 0.7039, 0.524, 0.7173], ["Be", 0.8674, 0.543, 0.6764], ["Be", 0.0933, 0.3641, 0.6725], ["O", 0.8987, 0.822, 0.7419], ["Be", 0.0471, 0.3983, 0.597], ["O", 0.9356, 0.1427, 0.8875], ["O", 0.7368, 0.7727, 0.6024], ["O", 0.7246, 0.7643, 0.9297], ["Be", 0.566, 0.6822, 0.8457], ["Be", 0.4048, 0.5909, 0.8781], ["O", 0.6254, 0.4002, 0.71], ["O", 0.4938, 0.7936, 0.9516], ["O", 0.8816, 0.2882, 0.7263], ["O", 0.1204, 0.0763, 0.8381], ["Be", 0.9288, 0.4252, 0.7334], ["Be", 0.8405, 0.946, 0.7772], ["Be", 0.4047, 0.6582, 0.5501], ["O", 0.3325, 0.7593, 0.5121], ["O", 0.3527, 0.353, 0.4873], ["Be", 0.7134, 0.7926, 0.8294], ["O", 0.7149, 0.9029, 0.7961], ["O", 0.8404, 0.5745, 0.8929], ["O", 0.3104, 0.8119, 0.7955], ["O", 0.7075, 0.2298, 0.8212], ["O", 0.1912, 0.3389, 0.7061], ["Be", 0.6098, 0.2814, 0.7924], ["O", 0.9414, 0.3442, 0.5754], ["O", 0.9948, 0.4586, 0.6826], ["O", 0.3455, 0.1698, 0.7214], ["O", 0.0567, 0.6753, 0.73]]}, "definitions": "The barrier for holes is the channel's valence edge less the insulator's, and that for electrons is the insulator's conduction edge less the channel's. By our own rule, the glass's valence edge passes over one filled level for every 20 anions, which in oxides usually puts it 0.2 to 0.7 eV under the highest, and with nitrogen can put it further. Its conduction edge passes over up to as many empty levels that are spread over fewer than ten atoms.", "run_times": ["r²SCAN and HSE06 on the channel's crystal in our DFT code (8 atoms): 44 s on 16 vCPUs (Intel Xeon).", "melt, quench and vibrations of the glass with PET-MAD, 6 runs (133 atoms): 4,150 to 4,262 s each on 4 vCPUs (AMD EPYC).", "r²SCAN relaxation of the glass in our DFT code, 6 runs (133 atoms): 213 to 544 s each on 16 vCPUs (AMD EPYC, Intel Xeon).", "levels of the glass in our DFT code, once with HSE06 and twice with dielectric-dependent PBE0, 6 runs (133 atoms): 151 to 273 s each on 16 vCPUs (AMD EPYC, Intel Xeon).", "melt and quench of the insulator on the channel with PET-MAD, 10 runs (278 atoms): 735 to 3,117 s each on 16 vCPUs (AMD EPYC, Intel Xeon).", "r²SCAN relaxation of the stack in our DFT code, 10 runs (278 atoms): 236 to 1,411 s each on 16 vCPUs (AMD EPYC, Intel Xeon)."]}